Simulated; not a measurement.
{"formula": "MgTiIrCu", "space_group": "F-43m", "property": "relaxed structure and formation energy", "method": {"name": "r²SCAN", "program": "dft", "known_error": "On alloys and other crystals with few anions or none in our tests, it missed measured formation enthalpies by 0.05 eV per atom and volumes by 1.5% on average. Its competing phases and elements may have used any of our builds. Put on one zero, their energies agreed within 0.13 meV per atom in nine of ten, but about one magnetic run in fifty ended in another state."}, "notes": ["A learned potential took the relaxation's first steps, and DFT finished it. No distortion of lower symmetry was looked for, except any that an order of spins or orbitals brings, so the crystal may be unstable against one.", "The values with spin–orbit coupling rest on a further run, with no atom moved. All the others leave it out.", "The hull is built from a list of measured and predicted phases of these elements, in the same method. Most of those were relaxed by a learned potential and then loosely by DFT, which in a few left the potential's cell as it was.", "In our tests the cohesive energies of 22 transition metals missed by 0.4 eV per atom on average, and a compound carries its elements' errors in proportion.", "The states at the Fermi level are averaged over about 0.1 eV.", "The formation energy is relative to hcp Mg, ω-Ti (lower in r²SCAN than its usual form), fcc Ir and fcc Cu.", "Our list of phases has no other structure of this formula, so none was compared."], "values": {"formation_energy_eV_per_atom": -0.463, "energy_above_hull_meV_per_atom": 70, "cohesive_energy_eV_per_atom": 4.82, "band_gap_eV": 0.0, "states_at_fermi_level_per_eV_per_atom": 0.56, "unenhanced_sommerfeld_coefficient_mJ_per_K2_per_mol_of_atoms": 1.32, "density_g_per_cm3": 9.35, "volume_Å3_per_atom": 14.56, "magnetic_order": "none", "formation_energy_with_spin_orbit_eV_per_atom": -0.456, "band_gap_with_spin_orbit_eV": 0.0, "states_at_fermi_level_with_spin_orbit_per_eV_per_atom": 0.57, "dimensions_of_bonding": 3, "is_polar": false, "nearest_neighbours_Å": {"Mg–Cu": 2.66, "Ti–Ir": 2.66}, "neighbours": {"Mg": "4 Cu at 2.66 Å, 4 Ir at 2.66 Å and 6 Ti at 3.08 Å", "Ti": "4 Ir at 2.66 Å, 4 Cu at 2.66 Å and 6 Mg at 3.08 Å", "Ir": "4 Ti at 2.66 Å, 4 Mg at 2.66 Å and 6 Cu at 3.08 Å", "Cu": "4 Mg at 2.66 Å, 4 Ti at 2.66 Å and 6 Ir at 3.08 Å"}, "lowest_mixture_of_other_formulas": [{"formula": "TiIr", "space_group": "Cmmm", "share_of_atoms": 0.5, "formation_energy_eV_per_atom": -0.957, "structure_is_from": "OQMD"}, {"formula": "MgCu2", "space_group": "Fd-3m", "share_of_atoms": 0.25, "formation_energy_eV_per_atom": -0.126, "structure_is_from": "the Materials Project"}, {"formula": "Mg2Cu", "space_group": "Fddd", "share_of_atoms": 0.25, "formation_energy_eV_per_atom": -0.095, "structure_is_from": "the Materials Project"}], "energy_above_that_mixture_meV_per_atom": 70}, "structure": {"cell": {"a": 6.153}, "sites": [["Mg", "4a", 0, 0, 0], ["Ti", "4b", 0.5, 0.5, 0.5], ["Ir", "4c", 0.25, 0.25, 0.25], ["Cu", "4d", 0.75, 0.75, 0.75]], "relaxed_in": "r²SCAN", "before_relaxation": {"source": "a calculated one from the Alexandria database", "space_group": "F-43m", "cell": {"a": 6.202}, "sites": [["Mg", "4a", 0, 0, 0], ["Ti", "4b", 0.5, 0.5, 0.5], ["Ir", "4c", 0.25, 0.25, 0.25], ["Cu", "4d", 0.75, 0.75, 0.75]]}}, "notes_on_the_results": {"notes": ["No lower state came from starting with parallel or opposed spins."]}, "run_times": {"relaxation_and_ground_state": ["The learned potential PET-MAD, first guess at the structure, which DFT may not use (4 atoms): 16 s on 4 vCPUs (AMD EPYC).", "r²SCAN single point, 7 runs: from 3 s (4 atoms, 8×8×8 k-mesh, spin-polarised, light settings) to 8 s (8 atoms, 256 k-points, spin-polarised, light settings) on 4 vCPUs (AMD EPYC), summing to 41 s.", "r²SCAN relaxation, 2 runs (4 atoms): 9 s (9×9×9 k-mesh, 5 steps) and 17 s (15×15×15 k-mesh, 4 steps) on 4 vCPUs (AMD EPYC).", "r²SCAN single point with band energies (4 atoms, 9×9×9 k-mesh, bands at 132 k-points): 5 s on 4 vCPUs (AMD EPYC).", "r²SCAN single point with density of states (4 atoms, 13×13×13 k-mesh): 5 s on 4 vCPUs (AMD EPYC).", "r²SCAN+SOC single point with density of states (4 atoms, 13×13×13 k-mesh): 13 s on 16 vCPUs (AMD EPYC).", "Together these used 9.7 vCPU-minutes."]}}